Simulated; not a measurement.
{"formula": "Ba4PtO6", "space_group": "R-3c", "property": "Bader charges", "method": {"name": "r²SCAN, with Bader's analysis of the density", "program": "our DFT code", "known_error": "In our tests on over 100 crystals, our DFT code's and VASP's mean charges of an element differed by 0.01 e in the median, and by about 0.3 e at most, in perchlorates, where our DFT code's match a calculation with all the electrons."}, "notes": ["Sites are numbered by element in the order of the structure's list, and are given only where an element's atoms differ by 0.05 e or more.", "A Bader charge is not an oxidation state: in a salt it's usually smaller, and in an alloy it also counts how the atoms share the space.", "Our own script averages the atoms' charges, and gives any maximum of the density on a bond between two like atoms of a non-metal or metalloid to those atoms.", "The values leave out spin–orbit coupling.", "The remaining notes are on the crystal's structure and ground state.", "In our tests on compounds of Rh, Ir, Pd, Pt or Au with oxygen or a halogen, the gap in r²SCAN was typically 30 to 50% narrower than HSE06's, which may itself be too wide."], "values": {"mean_charges_e": {"Ba": 1.53, "Pt": 1.38, "O": -1.25}, "charges_of_unlike_sites_e": {"Ba1": 1.47, "Ba2": 1.54}, "mean_basin_volumes_Å3": {"Ba": 23.7, "Pt": 12.6, "O": 14.2}}, "structure": {"cell": {"a": 10.242, "c": 12.705}, "sites": [["Ba", "6a", 0, 0, 0.25], ["Ba", "18e", 0.3688, 0, 0.25], ["Pt", "6b", 0, 0, 0], ["O", "36f", 0.0217, 0.1769, 0.4057]], "relaxed_in": "r²SCAN", "starting_structure": "a measured one from the Crystallography Open Database"}, "ground_state": {"method": "r²SCAN", "program": "our DFT code", "energy_above_hull_meV_per_atom": 0, "magnetic_order": "none"}, "run_times": {"this_property": ["Our DFT code, r²SCAN single point with Bader charges (22 atoms, 108 k-points): 31 s on 4 vCPUs (Intel Xeon)."]}}